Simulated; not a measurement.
{"formula": "NaLuCr2O8", "space_group": "I-4m2", "property": "relaxed structure and formation energy", "method": {"name": "r²SCAN", "program": "dft", "known_error": "On oxides and halides in our tests, it missed measured formation enthalpies by 0.07 eV per atom and volumes by 1% on average. Its competing phases and elements may have used any of our builds. Put on one zero, their energies agreed within 0.13 meV per atom in nine of ten, but about one magnetic run in fifty ended in another state."}, "notes": ["A learned potential took the relaxation's first steps, and DFT finished it. No distortion of lower symmetry was looked for, except any that an order of spins or orbitals brings, so the crystal may be unstable against one.", "The hull is built from a list of measured and predicted phases of these elements, in the same method. Most of those were relaxed by a learned potential and then loosely by DFT, which in a few left the potential's cell as it was.", "In our tests the cohesive energies of 22 transition metals missed by 0.4 eV per atom on average, and a compound carries its elements' errors in proportion.", "A label such as Cr1 counts that element's sites, in the structure's order.", "Our list of phases has no other structure of this formula, so none was compared.", "The gap in r²SCAN is typically 20 to 30% too narrow, by our tests."], "values": {"formation_energy_eV_per_atom": -2.367, "energy_above_hull_meV_per_atom": 0, "cohesive_energy_eV_per_atom": 5.29, "band_gap_eV": 2.39, "gap_is_direct": true, "least_direct_gap_eV": 2.39, "density_g_per_cm3": 4.67, "volume_Å3_per_atom": 12.74, "magnetic_order": "none", "dimensions_of_bonding": 3, "is_polar": false, "nearest_neighbours_Å": {"Cr–O": 1.64, "Lu–O": 2.28, "Na–O": 2.32}, "neighbours": {"Na": "8 O (4 at 2.32 and 4 at 2.49 Å)", "Lu": "8 O (4 at 2.28 and 4 at 2.38 Å) [LuO₈ triangular dodecahedron]", "Cr1": "4 O at 1.64 Å [CrO₄ tetrahedron]", "Cr2": "4 O at 1.64 Å [CrO₄ tetrahedron, angles 101 to 114°]", "O1": "1 Cr at 1.64 Å, 1 Lu at 2.28 Å and 1 Na at 2.49 Å", "O2": "1 Cr at 1.64 Å, 1 Na at 2.32 Å and 1 Lu at 2.38 Å"}, "shortest_distances_of_other_pairs_Å": {"Na–Cr": 3.06, "Lu–Cr": 3.06, "Na–Lu": 3.85, "Cr–Cr": 3.85}, "lowest_mixture_of_other_formulas": [{"formula": "Lu2Cr3O12", "space_group": "Fddd", "share_of_atoms": 0.708, "formation_energy_eV_per_atom": -2.441, "structure_is_by_analogy": true}, {"formula": "Na2CrO4", "space_group": "Cmcm", "share_of_atoms": 0.292, "formation_energy_eV_per_atom": -2.063, "structure_is_from": "the Materials Project"}], "energy_above_that_mixture_meV_per_atom": -37}, "structure": {"cell": {"a": 7.074, "c": 6.111}, "sites": [["Na", "2a", 0, 0, 0], ["Lu", "2c", 0, 0.5, 0.25], ["Cr", "2b", 0, 0, 0.5], ["Cr", "2d", 0, 0.5, 0.75], ["O", "8i", 0.1888, 0, 0.6557], ["O", "8i", 0.3209, 0, 0.0799]], "relaxed_in": "r²SCAN", "before_relaxation": {"source": "a guess, made by putting other elements into another crystal's structure, and relaxing or resizing it with learned potentials", "space_group": "I-4m2", "cell": {"a": 7.061, "c": 6.073}, "sites": [["Na", "2a", 0, 0, 0], ["Lu", "2c", 0, 0.5, 0.25], ["Cr", "2b", 0, 0, 0.5], ["Cr", "2d", 0, 0.5, 0.75], ["O", "8i", 0.1898, 0, 0.6575], ["O", "8i", 0.3204, 0, 0.0777]]}}, "notes_on_the_results": {"notes": ["Through its 8 O, Na shares edges with 4 Lu and 2 Cr, and corners with 4 Cr. Through its 8 O, Lu shares edges with 4 Na and 2 Cr, and corners with 4 Cr. Through its 4 O, Cr1 shares edges with 2 Na, and corners with 4 Lu. Through its 4 O, Cr2 shares edges with 2 Lu, and corners with 4 Na.", "The formation energy is relative to bcc Na, hcp Lu (ferromagnetic in r²SCAN, unlike the real metal; the moments lower that metal by about 25 meV per Lu atom), antiferromagnetic bcc Cr and O₂ molecules.", "The relaxed crystal is itself among the listed phases, one built by analogy with a form of NaYCr₂O₈.", "No moments survive from a start with parallel spins.", "The band gap is direct, at Γ."]}, "run_times": {"relaxation_and_ground_state": ["The learned potential PET-OMat, first guess at the structure, which DFT may not use (12 atoms): 10 s on 4 vCPUs (AMD EPYC).", "r²SCAN single point, 2 runs (12 atoms): 12 s (256 k-points) and 22 s (4×4×4 k-mesh, spin-polarised) on 4 vCPUs.", "r²SCAN relaxation (12 atoms, 4×4×4 k-mesh, 6 steps): 22 s on 4 vCPUs (Intel Xeon).", "r²SCAN single point with band energies, 2 runs (12 atoms, 4×4×4 k-mesh): 5 s (bands at 3 k-points) and 11 s (bands at 60 k-points) on 4 vCPUs (AMD EPYC).", "Together these used 5.5 vCPU-minutes."]}}